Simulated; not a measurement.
{"formula": "BaCaMgSb2", "space_group": "Cmc2_1", "property": "Mössbauer parameters", "of": {"nucleus": "121Sb"}, "method": {"name": "r²SCAN+rVV10", "program": "dft", "known_error": "In our tests its isomer shifts missed 16 measured ones by 0.5 mm/s on average, and its quadrupole couplings missed 83 measured ones of various elements, three of them Sb's, by 10% in the median."}, "notes": ["The parameters are for atoms at rest. Velocities are for the γ ray of 37.13 keV. The coupling is eQVzz, for the ground level's tabulated quadrupole moment Q of −543 mb (Stone, IAEA, INDC(NDS)-0833, 2021). A site's number counts its element's sites in the structure's order.", "The isomer shift is against InSb, from the density at the nucleus by a straight line that is fitted to the measured shifts of 16 sites. In our tests that line put InSb itself at +0.47 mm/s, and not at zero. How well it ranks similar crystals hasn't been tested.", "Spin–orbit coupling is left out, which can move the gradients at and beside Sb. In our tests it moved some heavy elements' by next to nothing, and Bi's in Bi₂Se₃ by over half.", "The remaining notes are on the crystal's structure and ground state.", "Without spin–orbit coupling, a narrow gap in r²SCAN+rVV10 of a compound of Sb, Te, Hg or Tl can be too wide as well as too narrow."], "structure": {"cell": {"a": 4.768, "b": 18.712, "c": 7.408}, "sites": [["Ba", "4a", 0, 0.1978, 0], ["Ca", "4a", 0, 0.0208, 0.2875], ["Mg", "4a", 0, 0.4068, 0.117], ["Sb", "4a", 0, 0.1643, 0.5167], ["Sb", "4a", 0, 0.4425, 0.5036]], "relaxed_in": "r²SCAN+rVV10", "starting_structure": "a guess, made by putting other elements into another crystal's structure, and relaxing or resizing it with learned potentials"}, "values": {"sites": {"Sb1": {"isomer_shift_mm_per_s": 1.31, "quadrupole_coupling_mm_per_s": 3.27, "Vzz_1e21_V_per_m2": -7.46, "asymmetry": 0.51, "Vzz_axis": "at 84° to its shortest bond (to Mg)"}, "Sb2": {"isomer_shift_mm_per_s": 1.4, "quadrupole_coupling_mm_per_s": -3.27, "Vzz_1e21_V_per_m2": 7.45, "asymmetry": 0.07, "Vzz_axis": "at 22° to its shortest bond (to Mg)"}}, "mean_isomer_shift_mm_per_s": 1.35}, "ground_state": {"method": "r²SCAN+rVV10", "program": "dft", "energy_above_hull_meV_per_atom": 0, "magnetic_order": "none"}, "notes_on_the_results": {"notes": ["By Löwdin's projections, Sb1's valence shell holds 1.62 s and 4.39 p electrons, of which the p orbital along the axis of Vzz holds 1.48 electrons, and the two across it 1.46 each on average; Sb2's valence shell holds 1.60 s and 4.38 p electrons, of which the p orbital along the axis of Vzz holds 1.45 electrons, and the two across it 1.46 each on average. These counts move charge from anions to cations, so they compare only between sites with like neighbours, and to about 0.03 electron. In our tests an imbalance of under 0.2 electron followed the gradient poorly. In a few test crystals an s electron was worth about −19 mm/s of shift, and a p electron +1."]}, "run_times": {"this_property": ["r²SCAN+rVV10 single point with electric field gradients (10 atoms, 144 k-points): 32 s on 4 vCPUs (AMD EPYC).", "r²SCAN+rVV10 single point (10 atoms, 144 k-points): 71 s on 4 vCPUs (AMD EPYC).", "Together these used 6.9 vCPU-minutes."]}}